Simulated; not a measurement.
{"formula": "AgMgVO4", "space_group": "Pnma", "property": "point defect", "of": {"defect": "Ni on Mg's site"}, "method": {"name": "DD-RSH-CAM supercell at one k-point, with the atoms held where r²SCAN left them after a search in PBEsol, and corrected for its size", "program": "VASP 6.6.1, with our DFT code for the band gap and the permittivities, and pydefect 0.10.1 for the correction", "known_error": "Only four levels of V to Ni in semiconductors were checked, which were 0.5 eV from measured ones on average and up to 1.2."}, "notes": ["Charges from +2 to −2 were calculated, in a supercell of 112 atoms whose images lie 11.6 Å apart. There, at one mean-value k-point, away from Γ, VASP relaxed 28 defect structures with PBEsol, and then, with r²SCAN, the best at each charge that the defect held. A relaxation stops, often at its first step in the second functional, once it is predicted to gain under 4 meV more in the first or 8 meV in the second, and that gain is counted. One that runs out of steps may have up to 50 meV left. The size correction (after Kumagai and Oba) uses a static permittivity of 13 to 30 by axis.", "VASP then ran DD-RSH-CAM on six of the defect's structures and on the perfect cell, with the atoms held. Those are the states that were stable in r²SCAN or might become so, with any other spin that lay lowest in PBEsol but that neither of the two could hold, and the hybrid hasn't tested any other charge. The valence-band top is the perfect cell's highest level, moved by r²SCAN's step from its k-point to the true top, and the gap of 5.2 eV is DD-RSH-CAM's by our DFT code. DD-RSH-CAM's share of exact exchange falls from 100% at short range to 23% at long range, which is the inverse of the crystal's electronic permittivity, and is half way between at 0.3 Å. Where a band edge is made of d levels whose shell isn't full, DD-RSH-CAM's gap can be far too wide: by 1 to 3 eV in the monoxides from MnO to NiO (Liu et al., 2020, J. Phys.: Condens. Matter 32, 015502). In our tests it is 0.7 eV too wide in TiO₂, whose shell is empty, and in LiCoO₂, whose cobalt has no moment, it is 6.5 eV where HSE06 gives 4.2.", "An electron that might trap itself beside it wasn't sought. Only the nearest neighbours are listed, so longer bonds may be left out.", "The remaining notes are on the crystal's structure and ground state.", "r²SCAN puts Cu's and Ag's filled d levels too high, so such a compound's gap is typically 0.8 to 1.5 eV too narrow, and can close."], "caution": "Some of these results are doubtful; see the notes after them.", "structure": {"cell": {"a": 9.408, "b": 6.705, "c": 5.315}, "sites": [["Ag", "4c", 0.1507, 0.25, 0.4973], ["Mg", "4a", 0, 0, 0], ["V", "4c", 0.3218, 0.25, 0.023], ["O", "4c", 0.1348, 0.25, 0.0584], ["O", "4c", 0.3841, 0.25, 0.7141], ["O", "8d", 0.1144, 0.5516, 0.6833]], "relaxed_in": "r²SCAN", "starting_structure": "a calculated one from the Materials Project"}, "values": {"host_band_gap_eV": 5.24, "stable_charges": [1, 0], "further_charges_may_be_stable": true, "transition_levels": [{"charges": "+1/0", "above_valence_band_eV": 0.22, "below_conduction_band_eV": 5.02}]}, "ground_state": {"method": "r²SCAN", "program": "our DFT code", "energy_above_hull_meV_per_atom": 11, "magnetic_order": "none"}, "notes_on_the_results": {"notes": ["As the Fermi level rises through the gap, the defect's charge goes from +1 to 0. (+1/0) lies 0.22 eV above the valence-band top and 5.02 eV below the conduction-band bottom. No negative state was found to be stable in the gap.", "Counting from the valence-band top, the study from r²SCAN's energies, in HSE06's gap of 3.8 eV, has (+1/0) at 0.65 eV; (0/−1) at 3.09 eV. That puts (+1/0) 3.17 eV and (0/−1) 0.72 eV below HSE06's conduction-band bottom.", "At a charge of 0, with two unpaired electrons and 92% of the atoms' spin on one Ni, it has 6 O at 1.97 to 2.27 Å, where Mg had 6 O at 2.03 to 2.30 Å. At a charge of +1, with one unpaired electron and 54% of the atoms' spin on one Ni, it has 6 O at 1.92 to 2.31 Å, where Mg had 6 O at 2.03 to 2.30 Å.", "At a charge of +1, DD-RSH-CAM leaves a force of 2.3 eV/Å, net of any in the perfect cell, on an atom, so that state might gain up to some tenths of an eV by relaxing.", "Where Ni has a partly filled d or f shell, its levels are less sure, since its structures and spins come from semilocal functionals, and a hybrid too can misplace such a shell. At a charge of +2 a state with two unpaired electrons lay lowest in PBEsol, but had some of its charge in a band. So the one that was kept, with no unpaired electrons, may be an excited state, and that charge more stable than it seems.", "These further numbers aren't settled. Another state at a charge of +2 isn't counted, since a carrier is held only weakly or loosely, and a distortion that wasn't calculated might trap it. If it is counted, then by DD-RSH-CAM's own states, at +2, +1, 0, −1 and −2, the uncounted state at a charge of +2 misses being stable by 0.09 eV. The energy of so spread a hole depends on the cell. At its one k-point, the perfect crystal's highest filled level lies 0.05 eV below the valence-band top, and the hole gains up to 0.37 eV by exchange with itself."]}, "run_times": {"this_property": ["Our DFT code, r²SCAN DFPT permittivity and Born charges with their ground state (28 atoms, 48 k-points, further k-points of its own for the field's response): 31 s on 16 vCPUs (AMD EPYC).", "Our DFT code, RPA@r²SCAN dielectric matrix at one q-point with its ground state (28 atoms, 2 k-points, 1,399 empty bands, 150 eV screening cutoff): 46 s on 16 vCPUs (AMD EPYC).", "Our DFT code, DD-RSH-CAM single point (28 atoms, 32 k-points): 2.6 min on 16 vCPUs (AMD EPYC).", "Our DFT code, DD-RSH-CAM's screened stand-in single point with band energies (28 atoms, 32 k-points, bands at 3 k-points): 3.5 min on 16 vCPUs (AMD EPYC).", "Our DFT code, r²SCAN single point (28 atoms, 36 k-points): 16 s on 4 vCPUs (AMD EPYC).", "Our DFT code, HSE06 single point with band energies (28 atoms, 32 k-points, bands at 3 k-points): 2.3 min on 16 vCPUs (AMD EPYC).", "Our DFT code, r²SCAN single point with band energies (28 atoms, 64 k-points, bands at 4 k-points): 22 s on 4 vCPUs (AMD EPYC).", "Our DFT code, r²SCAN DFPT Γ-point phonons, permittivity and Born charges with their ground state (28 atoms, 48 k-points, further k-points of its own for the field's response): 2.2 min on 16 vCPUs (AMD EPYC).", "pydefect, finite-size charge corrections, 33 runs: 2 to 4 s each on 4 vCPUs, summing to 95 s.", "Its runs, timed or not, include those on the perfect crystal, and the semilocal search for the defect's structures."]}}